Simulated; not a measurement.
{"formula": "NdB3O6", "space_group": "C2/c", "property": "point defect", "of": {"defect": "Cl on O's site", "site": ["O", "8f", 0.2006, 0.4121, 0.5009]}, "method": {"name": "DD-RSH-CAM supercell at one k-point, with the atoms held where r²SCAN left them after a search in PBEsol, and corrected for its size", "program": "VASP 6.6.1, with our DFT code for the band gap and the permittivities, and pydefect 0.10.1 for the correction", "known_error": "Seventeen donors' levels were 0.19 eV from measured ones on average, but the six deeper than 0.1 eV were 0.4 off and the worst 1.7."}, "notes": ["Only the nearest neighbours are listed, so longer bonds may be left out.", "In our tests on nine oxides of Zn, Cd or main-group metals, DD-RSH-CAM's gap was always wider than the measured one, by 0.7 eV on average. So this gap may be too wide, and levels may lie nearer one edge or both than is given.", "The remaining notes are on the crystal's structure and ground state.", "A real form can lie above another if it is made at high pressure or temperature. DFT can also misrank two forms, as r²SCAN puts rutile above anatase, and hcp Co above bcc.", "Nd is calculated as trivalent, with its 4f electrons held in the core, so their moment and levels are left out. Its PAW file is pslibrary's, regenerated with an added f projector that was set by agreement with VASP.", "The gap in r²SCAN is usually too narrow, but the 4f levels that are left out, above all Pr's and Tb's, can really lie inside a wide gap, and make the real one narrower still."], "caution": "Some of these results are doubtful; see the notes after them.", "structure": {"cell": {"a": 9.8, "b": 8.102, "c": 6.37, "beta": 126.56}, "sites": [["Nd", "4e", 0, 0.1984, 0.25], ["B", "4e", 0, 0.7791, 0.25], ["B", "8f", 0.2254, 0.433, 0.0839], ["O", "8f", 0.1022, 0.3123, 0.9926], ["O", "8f", 0.1056, 0.1118, 0.712], ["O", "8f", 0.2006, 0.4121, 0.5009]], "relaxed_in": "r²SCAN", "starting_structure": "a measured one from the Crystallography Open Database"}, "values": {"host_band_gap_eV": 9.58, "stable_charges": [1, -1], "transition_levels": [{"charges": "+1/-1", "above_valence_band_eV": 6.37, "below_conduction_band_eV": 3.21}]}, "ground_state": {"method": "r²SCAN", "program": "our DFT code", "energy_above_hull_meV_per_atom": 11, "magnetic_order_without_4f_moments": "none"}, "notes_on_the_results": {"notes": ["Charges from +1 to −1 were calculated, in a supercell of 80 atoms whose images lie 9.8 Å apart. There, at one mean-value k-point, away from Γ, VASP relaxed 13 defect structures with PBEsol, and then, with r²SCAN, the best at each charge that the defect held. A relaxation stops, often at its first step in the second functional, once it is predicted to gain under 4 meV more in the first or 8 meV in the second, and that gain is counted. One that runs out of steps may have up to 50 meV left. The size correction (after Kumagai and Oba) uses a static permittivity of 7.7 to 8.6 by axis. Of three sites it is on the one that is lowest at a charge of +1, by 1.50 and 1.74 eV in PBEsol. Its other charges were started only there, and on another site its levels may differ.", "VASP then ran DD-RSH-CAM on three of the defect's structures and on the perfect cell, with the atoms held. Those are the states that were stable in r²SCAN or might become so, and the hybrid hasn't tested any other charge. The valence-band top is the perfect cell's highest level, moved by r²SCAN's step from its k-point to the true top, and the gap of 9.6 eV is DD-RSH-CAM's by our DFT code. The 4f electrons of Nd are held in the core, so any band edge, level or trapping that they would bring is left out. DD-RSH-CAM's share of exact exchange falls from 100% at short range to 32% at long range, which is the inverse of the crystal's electronic permittivity, and is half way between at 0.3 Å.", "As the Fermi level rises through the gap, the defect's charge goes from +1 to −1. (+1/−1) lies 6.37 eV above the valence-band top and 3.21 eV below the conduction-band bottom. It takes more than one electron at once (negative U), and there the charge 0 lies 0.89 eV higher.", "Counting from the valence-band top, the study from r²SCAN's energies, in HSE06's gap of 7.4 eV, has (+1/−1) at 4.98 eV. That puts (+1/−1) 2.40 eV below HSE06's conduction-band bottom.", "At a charge of +1, it has 2 B at 1.94 to 2.76 Å and 2 Nd at 2.65 to 2.80 Å, where O had 2 B at 1.33 to 2.81 Å and 2 Nd at 2.38 to 2.53 Å, and one B atom has moved 0.9 Å away from the defect's site. At a charge of −1, it has 2 Nd at 2.57 to 2.73 Å, 6 O at 2.62 to 3.10 Å and 1 B at 2.86 Å, where O had 2 B at 1.33 to 2.81 Å, 6 O at 2.33 to 3.10 Å and 2 Nd at 2.38 to 2.53 Å (of which 1 B is now 3.16 Å away), and one B atom has moved 2.0 Å away from the defect's site.", "At a charge of +1, DD-RSH-CAM leaves a force of 1.1 eV/Å, net of any in the perfect cell, on an atom, so that state might gain up to some tenths of an eV by relaxing.", "The remaining notes are on the crystal's structure and ground state.", "The crystal lies 11 meV per atom above another structure of this formula, one from the Materials Project in space group Pnma."]}, "run_times": {"this_property": ["Our DFT code, r²SCAN DFPT permittivity and Born charges with their ground state (20 atoms, 48 k-points): 57 s on 16 vCPUs (AMD EPYC).", "Our DFT code, RPA@r²SCAN dielectric matrix at one q-point with its ground state (20 atoms, 3 k-points, 847 empty bands, 150 eV screening cutoff): 12 s on 16 vCPUs (Intel Xeon).", "Our DFT code, DD-RSH-CAM single point (20 atoms, 3×3×3 k-mesh): 32 s on 16 vCPUs (Intel Xeon).", "Our DFT code, DD-RSH-CAM's screened stand-in single point with band energies (20 atoms, 3×3×3 k-mesh, bands at 5 k-points): 79 s on 16 vCPUs (Intel Xeon).", "Our DFT code, r²SCAN single point (20 atoms, 48 k-points): 6 s on 4 vCPUs (AMD EPYC).", "Our DFT code, HSE06 single point with band energies (20 atoms, 3×3×3 k-mesh, bands at 5 k-points): 58 s on 16 vCPUs (AMD EPYC).", "Our DFT code, r²SCAN single point with band energies (20 atoms, 100 k-points, bands at 4 k-points): 16 s on 4 vCPUs (AMD EPYC).", "Our DFT code, r²SCAN DFPT Γ-point phonons, permittivity and Born charges with their ground state (20 atoms, 48 k-points): 4.6 min on 16 vCPUs (AMD EPYC).", "pydefect, finite-size charge corrections, 14 runs: 1 to 3 s each on 4 vCPUs, summing to 32 s.", "Its runs, timed or not, include those on the perfect crystal, and the semilocal search for the defect's structures."]}}